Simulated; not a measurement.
{"formula": "MoPd3", "space_group": "Pmmn", "property": "relaxed structure and formation energy", "method": {"name": "r²SCAN", "program": "dft", "known_error": "On alloys and other crystals with few anions or none in our tests, it missed measured formation enthalpies by 0.05 eV per atom and volumes by 1.5% on average. Its competing phases and elements may have used any of our builds. Put on one zero, their energies agreed within 0.13 meV per atom in nine of ten, but about one magnetic run in fifty ended in another state."}, "notes": ["A learned potential took the relaxation's first steps, and DFT finished it. No distortion of lower symmetry was looked for, except any that an order of spins or orbitals brings, so the crystal may be unstable against one.", "The hull is built from a list of measured and predicted phases of these elements, in the same method. Most of those were relaxed by a learned potential and then loosely by DFT, which in a few left the potential's cell as it was.", "In our tests the cohesive energies of 22 transition metals missed by 0.4 eV per atom on average, and a compound carries its elements' errors in proportion.", "The states at the Fermi level are averaged over about 0.1 eV.", "A label such as Pd1 counts that element's sites, in the structure's order.", "The formation energy is relative to bcc Mo and fcc Pd (ferromagnetic in r²SCAN, unlike the real metal; the moments lower that metal by about 10 meV per Pd atom)."], "values": {"formation_energy_eV_per_atom": -0.044, "energy_above_hull_meV_per_atom": 40, "cohesive_energy_eV_per_atom": 4.53, "band_gap_eV": 0.0, "states_at_fermi_level_per_eV_per_atom": 0.68, "unenhanced_sommerfeld_coefficient_mJ_per_K2_per_mol_of_atoms": 1.59, "density_g_per_cm3": 11.63, "volume_Å3_per_atom": 14.82, "magnetic_order": "none", "dimensions_of_bonding": 3, "is_polar": false, "nearest_neighbours_Å": {"Mo–Pd": 2.7, "Pd–Pd": 2.7}, "neighbours": {"Mo": "12 Pd at 2.70 to 2.78 Å [anticuboctahedron]", "Pd1": "4 Mo (2 at 2.70 and 2 at 2.72 Å) and 8 Pd (2 at 2.72, 4 at 2.79 and 2 at 2.81 Å) [anticuboctahedron]", "Pd2": "8 Pd at 2.70 to 2.81 Å and 4 Mo (1 at 2.75 and 3 at 2.78 Å) [anticuboctahedron]"}, "shortest_distances_of_other_pairs_Å": {"Mo–Mo": 3.85}, "lowest_mixture_of_other_formulas": [{"formula": "MoPd2", "space_group": "Immm", "share_of_atoms": 0.625, "formation_energy_eV_per_atom": -0.079, "structure_is_from": "the Materials Project"}, {"formula": "MoPd8", "space_group": "I4/mmm", "share_of_atoms": 0.375, "formation_energy_eV_per_atom": -0.092, "structure_is_from": "Alexandria"}], "energy_above_that_mixture_meV_per_atom": 40}, "structure": {"origin_choice": 2, "cell": {"a": 4.548, "b": 5.404, "c": 4.823}, "sites": [["Mo", "2a", 0.25, 0.25, 0.1582], ["Pd", "2b", 0.25, 0.75, 0.152], ["Pd", "4e", 0.25, 0.0002, 0.6621]], "relaxed_in": "r²SCAN", "before_relaxation": {"source": "a calculated one from the Alexandria database", "space_group": "Pmmn", "origin_choice": 2, "cell": {"a": 4.581, "b": 5.457, "c": 4.872}, "sites": [["Mo", "2a", 0.25, 0.25, 0.159], ["Pd", "2b", 0.25, 0.75, 0.1527], ["Pd", "4e", 0.25, 0.0002, 0.6625]]}}, "notes_on_the_results": {"notes": ["Learned potentials relaxed some other structures of this formula and put them higher, and DFT didn't calculate them, so one may still be lower. The nearest are in space groups R-3m and I4/mmm, and are estimated to lie about 20 and 20 meV per atom higher.", "The relaxed crystal is itself among the listed phases, one built by analogy with a form of MoNi₃.", "No lower state came from starting with parallel or opposed spins."]}, "run_times": {"relaxation_and_ground_state": ["The learned potential PET-MAD, first guess at the structure, which DFT may not use (8 atoms): 11 s on 4 vCPUs (Intel Xeon).", "r²SCAN single point, 7 runs (8 atoms): from 9 s (256 k-points, light settings) to 48 s (256 k-points, spin-polarised, light settings) on 4 vCPUs (Intel Xeon), summing to 2.9 min.", "r²SCAN single point, 4 runs (16 atoms, 128 k-points, spin-polarised, light settings): 9 to 32 s each on 16 vCPUs, summing to 98 s.", "r²SCAN relaxation (8 atoms, 300 k-points, 5 steps): 11 s on 16 vCPUs (Intel Xeon).", "r²SCAN single point with band energies (8 atoms, 360 k-points, bands at 320 k-points): 11 s on 16 vCPUs (Intel Xeon).", "Together these used 44 vCPU-minutes."]}}